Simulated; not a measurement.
{"formula": "Rb2CuF5", "space_group": "P4/mmm", "property": "magnetic ordering temperature, exchange couplings and magnons", "method": {"name": "r²SCAN fit to collinear orders' energies, with a classical Monte Carlo", "program": "The DFT code and UppASD 6.0.2", "known_error": "Our tests had too few crystals with such spins to give its error."}, "notes": ["The couplings are from the energies of collinear orders, with the relaxed crystal held. 14 runs were made, in cells of up to 32 atoms. The k-meshes have 16 to 36 points.", "The Curie–Weiss temperature is much rougher than an ordering temperature, and can have the wrong sign where couplings compete.", "With the same couplings, quantum spins S would have mean-field and Curie–Weiss temperatures (S + 1)/S times as large as these classical ones.", "The remaining notes are on the crystal's structure and ground state.", "r²SCAN can choose the wrong magnetic order, or give one to a crystal that really has none."], "caution": "Some of these results are doubtful; see the notes after them.", "structure": {"cell": {"a": 6.173, "c": 3.838}, "sites": [["Rb", "2e", 0, 0.5, 0.5], ["Cu", "1a", 0, 0, 0], ["F", "1b", 0, 0, 0.5], ["F", "4j", 0.215, 0.215, 0]], "relaxed_in": "r²SCAN", "starting_structure": "a calculated one, made by putting other elements into a structure from the Materials Project or the Crystallography Open Database and relaxing it with the learned potential PET-OMat"}, "values": {"neel_temperature_K": null}, "ground_state": {"method": "r²SCAN", "program": "dft", "energy_above_hull_meV_per_atom": 0, "magnetic_order": "antiferromagnetic"}, "notes_on_the_results": {"notes": ["This fit gave KCuF₃ five times its measured temperature, so with spins on Cu none of the figures below is given as a value.", "They are fitted to E = −Σ J e·e over pairs of unit vectors, so a positive J favours parallel spins. There are 4 couplings, out to 7.7 Å, which take in those of longer bonds. Of the couplings, 1 is too small to tell from none, and taken as none. The fit misses the energies by 0.32 meV per spin, where those energies span 180 meV per spin. The spins are Cu 2.0 μB, by the orders' net moments.", "The chief couplings in meV, each with the first atom's number of such neighbours and how their spins lie: Cu–Cu −88.5 (2 at 3.84 Å, opposed), −0.21 (4 at 6.17 Å, opposed), −6.4 (2 at 7.68 Å, parallel).", "All of one atom's couplings add up to: Cu +165 meV. In such a sum each counts as positive where it favours this order. In the model, parallel spins lie 178 meV per spin above this order, with the structure held.", "In the model this order is stable against every small turn, so no spiral, canting or other order lies lower.", "In a classical Monte Carlo (UppASD) it orders at 59 K, against 638 K in mean field. Its couplings of over a twentieth of the strongest join the spins only into chains. The Monte Carlo's figure then rests on what little holds the order together, and on the shape of the sample that was simulated, so it isn't given as a value. Whether and where the real crystal orders would also depend on quantum fluctuations and on the anisotropy, which is left out. The Curie–Weiss temperature is −737 K for these classical spins.", "Magnons, by UppASD's linear spin-wave theory without anisotropy: their band is 152 meV wide, and long waves travel at 87 km/s in the fastest direction and 8.0 in the slowest.", "The remaining notes are on the crystal's structure and ground state.", "Without a U, the gap in r²SCAN of a compound with moments on an open d shell can be several times too narrow."]}, "run_times": {"this_property": ["r²SCAN single point, 12 runs (spin-polarised): from 11 s (16 atoms, 36 k-points) to 43 s (32 atoms, 16 k-points) on 4 vCPUs (Intel Xeon), summing to 4.0 min.", "r²SCAN single point, 2 runs (32 atoms, 18 k-points, spin-polarised): 12 to 22 s each on 16 vCPUs (Intel Xeon).", "UppASD, classical Heisenberg Monte Carlo temperature scan with the model's ground state and spin waves (2 spins and 8 couplings per cell, supercells of some thousands of spins): 16 s on 16 vCPUs (Intel Xeon).", "Together these used 29 vCPU-minutes."]}}